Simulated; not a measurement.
{"formula": "Pu2Br5", "space_group": "P2_1/m", "property": "orbital make-up of the electronic states", "method": {"name": "r²SCAN+rVV10, with Löwdin's projections of the states", "program": "our DFT code", "known_error": "In our tests on 61 crystals, our DFT code and VASP agreed within 0.05 eV on a centre and 1 point on a share nine times in ten, but another choice of orbitals often changes a share by 10 to 60% of itself, and typically moves a centre by 0.1 eV, or by 0.3 for an early metal's d and 0.7 for a metal's p."}, "notes": ["Our DFT code projects the states on free atoms' orbitals, made orthogonal by Löwdin's method, and our own script averages over energy, so counts and shares are approximate.", "A shell's centre is the mean energy of the middle 80% of its filled states, over all its element's atoms, and its marks are the means around their 10% and 90% points. Its count includes its share of the bonds, so a formally empty shell has one too.", "Energies are from the Fermi level, and states are counted down to −12 eV, or −17 for Pu 6d and Br 4p. A shell may have gaps between its marks, so its centre is a mean and needn't be a level. Weight in a distant band can pull a mark far out, and the centre too.", "In reality the 5f states of Pu are much changed by spin–orbit coupling and by correlation, which are left out, so their figures are only a rough guide.", "Densities of states are of both spins, and are converged to about 5%, except beside narrow peaks and in dips. Those at the Fermi level are averaged over about 0.1 eV, so beside a steep edge they take in its tail.", "The rest of the states lies in shells that aren't named, such as most elements' outer s, or in no orbital, as between the atoms. Most metals' empty p shells aren't projected on, so their neighbours' counts and shares take in part of that weight.", "The d shell of Pu is wide enough to take in part of the neighbours' states, so its weight in the filled states and at the Fermi level can be too high.", "These states are calculated without spin–orbit coupling, which would split Br 4p.", "The remaining notes are on the crystal's structure and ground state.", "A partly filled 5f shell has several states in r²SCAN, and a calculation can end in one that is up to 0.1 eV per atom above the lowest, with another gap and another ranking of the magnetic orders. In our tests, r²SCAN's volumes for metals with moments on plutonium ran from 6% too small to 10% too large. In our tests, r²SCAN put plutonium's dihalides, Pu₂Cl₅ and Pu₂Br₅ 50 to 150 meV per atom below mixtures of the metal and the trihalide. That is doubtful, since a study of the phase diagram of Pu and PuCl₃ found no lower chloride (Los Alamos report LADC-5728).", "The ground state's moments on plutonium are the spins alone, without the orbital moments that spin–orbit coupling brings. The real moments on plutonium, and their order, may be quite different, and in many such metals they vanish.", "DFT can miss strong correlation in the 5f bands of plutonium, so the real states at the Fermi level may be quite different.", "Without a U, r²SCAN+rVV10 can turn an insulating oxide or halide with moments into a metal.", "r²SCAN+rVV10 can give a metal moments that are too large, or that the real one lacks, and can choose the wrong order."], "caution": "The crystal's structure or ground state is in some doubt; see the notes after the results.", "values": {"filled_shells": {"Pu 6d": {"electrons_per_atom": 1.7, "centre_eV": null, "lower_mark_eV": null, "upper_mark_eV": -3.2}, "Pu 5f": {"electrons_per_atom": 5.6, "centre_eV": -0.92, "lower_mark_eV": -2.0, "upper_mark_eV": -0.3}, "Br 4p": {"electrons_per_atom": 5.2, "centre_eV": -4.44, "lower_mark_eV": -5.7, "upper_mark_eV": -3.3}}, "states_at_the_fermi_level_per_eV_per_atom": 0.86, "mean_states_per_eV_per_atom_in_ranges_from_the_fermi_level": {"−1.5 to 0 eV": 0.99, "−0.3 to 0 eV": 0.51, "0 to 0.3 eV": 0.44, "0 to 1.5 eV": 0.4}, "shares_at_the_fermi_level_percent": {"Pu 5f": 93, "Pu 6d": 3, "Br 4p": 3, "the rest": 1}, "states_at_the_fermi_level_per_eV_per_atom_of_its_element": {"Pu 6d": 0.091, "Pu 5f": 2.81, "Br 4p": 0.033}}, "structure": {"cell": {"a": 7.736, "b": 4.187, "c": 13.494, "beta": 88.75}, "sites": [["Pu", "2e", 0.0643, 0.25, 0.1531], ["Pu", "2e", 0.5585, 0.25, 0.6553], ["Br", "2e", 0.1683, 0.25, 0.7715], ["Br", "2e", 0.1535, 0.25, 0.3701], ["Br", "2e", 0.45, 0.25, 0.1791], ["Br", "2e", 0.6657, 0.25, 0.4354], ["Br", "2e", 0.8027, 0.25, 0.9856]], "relaxed_in": "r²SCAN+rVV10", "starting_structure": "a guess, made by putting other elements into another crystal's structure, and relaxing or resizing it with learned potentials"}, "ground_state": {"method": "r²SCAN+rVV10", "program": "our DFT code", "energy_above_hull_meV_per_atom": 0, "magnetic_order": "ferromagnetic"}, "notes_on_the_results": {"notes": ["Part of Pu 6d lies far down, among the s bands, which pull its lower mark down to −16.5 eV, and can pull its centre too, which comes out at −6.70 eV, so neither is given as a value.", "Within 1.5 eV of the Fermi level the density of states, per eV and atom and averaged over about 0.1 eV, is highest (1.93) at −1.25 eV. It stays above half of that from −1.38 to −1.12 eV. Within 1.5 eV of the Fermi level it is lowest (0.12) at +0.85 eV.", "The remaining notes are on the crystal's structure and ground state.", "The crystal's strongest bonds, judged by their lengths, formed layers before its relaxation, and now form a three-dimensional network.", "Spin–orbit coupling takes the ground state's density of states at the Fermi level from 0.86 to 1.19 per eV per atom. So large a change may come from a sharp peak, and is then unreliable."]}, "run_times": {"this_property": ["Our DFT code, r²SCAN+rVV10 single point with density of states (14 atoms, 135 k-points, 720-point k-mesh for the density of states, spin-polarised): 3.0 min on 16 vCPUs (AMD EPYC)."]}}